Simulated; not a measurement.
{"formula": "Li3N", "space_group": "P6/mmm", "property": "how the gap and the moments change with volume and pressure", "method": {"name": "a calculation under pressure, starting from the crystal as relaxed in r²SCAN+rVV10", "program": "our DFT code", "run_in": "r²SCAN+rVV10", "as_run": ["Our DFT code calculated the response to pressure, in r²SCAN+rVV10."], "in_general": "The crystal is held at 2% less and more volume, or 1% if its gap is narrow, with its shape and atoms relaxed, in the ground state's own method and magnetic order. The gap is that method's own, and not a hybrid's. No slope counts where the two sides differ widely, as when another band edge or spin state takes over. Our DFT code or VASP gives each cell's forces, stress, moments and levels. Our DFT code relaxes the atoms, and our own scripts do so for VASP, whose stress they correct for its cutoff. They also choose the cells and take differences."}, "structure": {"cell": {"a": 3.604, "c": 3.849}, "sites": [["Li", "1a", 0, 0, 0], ["Li", "2d", "1/3", "2/3", 0.5], ["N", "1b", 0, 0, 0.5]], "relaxed_in": "r²SCAN+rVV10", "starting_structure": "a measured one from the Crystallography Open Database"}, "values": {"gap's_slope_with_the_logarithm_of_the_volume_in_eV": -2.87, "gap's_slope_with_pressure_in_meV_per_GPa": 50.5, "least_direct_gap's_slope_with_the_logarithm_of_the_volume_in_eV": -3.12, "growth_of_the_moments_for_1%_more_volume_in_%": null, "bulk_modulus_under_hydrostatic_pressure_in_GPa": 57}, "notes_on_the_results": {"notes": ["Our DFT code calculated the response to pressure, in r²SCAN+rVV10.", "Under pressure: with 2% less and more volume (steps of 0.02 in ln V), and the shape and atoms relaxed, the pressure changes by +1.18 and −1.09 GPa, which is a bulk modulus of 56.8 GPa. Each 1% of volume changes a by 0.33% and c by 0.34%.", "The r²SCAN+rVV10 gap changes by +58 meV when squeezed and by −57 meV when stretched, so dE/d ln V is −2.87 eV and dE/dP is 50.5 meV per GPa.", "The least direct gap changes by +63 meV when squeezed and by −62 meV when stretched, so its dE/d ln V is −3.12 eV and its dE/dP is 55.0 meV per GPa."]}, "run_times": {"this_calculation": ["Our DFT code, r²SCAN+rVV10 relaxation in a fixed cell, 5 runs (4 atoms, 10×10×10 k-mesh, 1 step): 3 to 8 s each on 4 vCPUs (AMD EPYC), summing to 26 s.", "Our DFT code, r²SCAN+rVV10 single point with band energies, 3 runs (4 atoms, 294 k-points, bands at 58 k-points): 2 to 5 s each on 4 vCPUs (AMD EPYC), summing to 9 s.", "Together these used 2.3 vCPU-minutes."]}}